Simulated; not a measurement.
{"formula": "Cs3La2PuS6", "space_group": "C2/m", "property": "effective masses", "method": {"name": "r²SCAN+rVV10 without spin–orbit coupling or phonons, as the bare bands' conductivity masses, averaged over each edge's carriers at 300 K", "program": "The DFT code and BoltzTraP2 26.3.1"}, "notes": ["A carrier's mass is the harmonic mean over directions.", "The distance to the next band is the least at one k-point, among the states within 0.1 eV of the edge.", "A density-of-states mass is that of one band with both spins which would hold as many carriers.", "The moments are held in their order, which a real crystal may have lost at 300 K. Another order, even of nearly the same energy, can halve or double a heavy mass.", "Values are capped at 50 mₑ. A heavier mass is only rough, and the interpolation's noise can make it far too light.", "In reality an actinide's 5f bands are much changed by spin–orbit coupling and by correlation, which are left out, so the figures for any edge that is made of them are only a rough guide.", "Coordinates of k are in the reciprocal axes of the conventional cell.", "The remaining notes are on the crystal's structure and ground state.", "A partly filled 5f shell has several states in r²SCAN, and a calculation can end in one that is up to 0.1 eV per atom above the lowest, with another gap and another ranking of the magnetic orders.", "r²SCAN puts the filled 5f levels of plutonium too high and the empty ones too low, so the real gap may be much wider than r²SCAN's.", "With spin–orbit coupling a gap in r²SCAN+rVV10 is usually too narrow, so it needn't be nearer the real one than the gap without.", "r²SCAN+rVV10 can choose the wrong magnetic order, or give one to a crystal that really has none."], "caution": "Some of these results are doubtful; see the notes after them.", "structure": {"cell": {"a": 7.375, "b": 12.823, "c": 8.389, "beta": 107.11}, "sites": [["Cs", "2a", 0, 0, 0], ["Cs", "4g", 0, 0.3321, 0], ["La", "4h", 0, 0.1666, 0.5], ["Pu", "2d", 0, 0.5, 0.5], ["S", "4i", 0.2369, 0, 0.6881], ["S", "8j", 0.2249, 0.3368, 0.6872]], "relaxed_in": "r²SCAN+rVV10", "starting_structure": "a calculated one from the Alexandria database"}, "values": {"electron_mass_mₑ": 30, "electron_masses_by_direction_mₑ": {"at 4° from the normal to the bc plane": 19, "along b": 29, "at 4° from c": "over 50"}, "electron_density_of_states_mass_mₑ": 10, "effective_density_of_conduction_states_at_300_K_per_cm3": 8e+20, "conduction_bottom_at": "zone-boundary point k = (0, 1, 0.5)", "distance_to_the_next_conduction_band_of_its_spin_eV": 0.07, "distance_to_the_conduction_bottom_of_the_other_spin_eV": 0.32, "hole_mass_mₑ": "over 50", "hole_masses_by_direction_mₑ": {"along a": 46, "along b": "over 50", "normal to the ab plane": "over 50"}, "hole_density_of_states_mass_mₑ": 14, "effective_density_of_valence_states_at_300_K_per_cm3": 1.3e+21, "valence_top_at": "zone-boundary point k = (0, 1, 0)", "distance_to_the_next_valence_band_of_its_spin_eV": 0.0, "distance_to_the_valence_top_of_the_other_spin_eV": 1.51}, "ground_state": {"method": "r²SCAN+rVV10", "program": "dft", "energy_above_hull_meV_per_atom": 3, "magnetic_order": "ferromagnetic", "kind_of_order_is_decided_in_this_method": false}, "notes_on_the_results": {"notes": ["Electrons, whose edge lies at the zone-boundary point k = (0, 1, 0.5): 19.3 mₑ at 4° from the normal to the bc plane, 28.6 along b and 81 at 4° from c, with a harmonic mean of 30.3. Their density-of-states mass, that of one band with both spins which would hold as many carriers as all their valleys do, is 10.1 mₑ. At the edge's own wavevector, the next band of its spin lies 0.13 eV higher. Among the states within 0.1 eV of the edge, that vertical distance falls to about 0.07 eV. The other spin's edge lies about 0.32 eV higher.", "The valence band comes within 0.02 eV of its top at the zone-boundary point k = (0, 1, 0.5) too.", "Holes, whose edge lies at the zone-boundary point k = (0, 1, 0): 45.5 mₑ along a, 100 along b and 530 normal to the ab plane, with a harmonic mean of 89. Their band comes within 0.02 eV of that edge at the zone-boundary point k = (0, 1, 0.5), where the gap counts as direct. Their density-of-states mass, that of one band with both spins which would hold as many carriers as all their valleys do, is 14.1 mₑ. At the edge's own wavevector, the next band of its spin lies 0.11 eV lower. Among the states within 0.1 eV of the edge, that vertical distance falls to zero. The other spin's edge lies about 1.51 eV lower.", "HSE06 puts the conduction bottom at zone-boundary point k = (0.5, 0.5, −0.5), so the electrons' masses may differ from these.", "HSE06 puts the valence top at Γ, so the holes' masses may differ from these.", "The gap of these bands, 1.02 eV, is well under HSE06's, 2.47, so their edges may be other states than the real ones, or have other shapes.", "The remaining notes are on the crystal's structure and ground state.", "The ground state's moments on plutonium are the spins alone, without the orbital moments that spin–orbit coupling brings. The real moments on plutonium, and their order, may be quite different, or they may vanish.", "The magnetic order is undecided, since the lowest states are too close to rank with confidence. The spins lie 7.4 Å or more apart and hardly couple, so they would be paramagnetic at all but the lowest temperatures."], "on_the_method": {"known_error": "We have no test on magnets or on bands as narrow as its electrons' and holes', whose masses depend strongly on the functional, and whose real carriers often hop as small polarons."}}, "run_times": {"this_property": ["r²SCAN+rVV10 single point with band energies, 5 runs (12 atoms, 120 k-points, spin-polarised): from 77 s (bands at 55 k-points) to 2.3 min (bands at 320 k-points) on 16 vCPUs, summing to 8.3 min.", "BoltzTraP2, band interpolation and Boltzmann transport (12 atoms, 8 bands, 378 irreducible k-points): 4 s on 4 vCPUs (AMD EPYC).", "Together these used 2.2 vCPU-hours."]}}